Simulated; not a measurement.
{"formula": "Y3AsS6", "space_group": "Cmc2_1", "property": "Bader charges", "method": {"name": "r²SCAN, with Bader's analysis of the density", "program": "our DFT code", "known_error": "In our tests on over 100 crystals, our DFT code's and VASP's mean charges of an element differed by 0.01 e in the median, and by about 0.3 e at most, in perchlorates, where our DFT code's match a calculation with all the electrons."}, "notes": ["Sites are numbered by element in the order of the structure's list, and are given only where an element's atoms differ by 0.05 e or more.", "A Bader charge is not an oxidation state: in a salt it's usually smaller, and in an alloy it also counts how the atoms share the space.", "Our own script averages the atoms' charges, and gives any maximum of the density on a bond between two like atoms of a non-metal or metalloid to those atoms.", "The remaining notes are on the crystal's structure and ground state.", "The gap in r²SCAN is typically 20 to 30% too narrow, by our tests."], "values": {"mean_charges_e": {"Y": 2.05, "As": 0.91, "S": -1.18}, "charges_of_unlike_sites_e": {"S1": -1.24, "S2": -1.09, "S3": -1.02, "S4": -1.35}, "mean_basin_volumes_Å3": {"Y": 14.8, "As": 20.1, "S": 29.0}}, "structure": {"cell": {"a": 10.547, "b": 13.107, "c": 6.911}, "sites": [["Y", "4a", 0, 0.0994, 0], ["Y", "8b", 0.1865, 0.3973, 0.0733], ["As", "4a", 0, 0.3207, 0.638], ["S", "4a", 0, 0.276, 0.2107], ["S", "4a", 0, 0.4753, 0.8196], ["S", "8b", 0.1628, 0.2396, 0.7875], ["S", "8b", 0.1643, 0.0242, 0.2846]], "relaxed_in": "r²SCAN", "starting_structure": "a calculated one from the Alexandria database"}, "ground_state": {"method": "r²SCAN", "program": "our DFT code", "energy_above_hull_meV_per_atom": 62, "magnetic_order": "none"}, "run_times": {"this_property": ["Our DFT code, r²SCAN single point with Bader charges (20 atoms, 90 k-points): 58 s on 4 vCPUs (Intel Xeon)."]}}